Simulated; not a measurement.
{"material": "amorphous Y₀.₇Ge₀.₃O₁.₆₅ on GaN", "family": "amorphous insulators on GaN and silicon carbide", "design": {"channel": "GaN", "host": "Y", "guest": "Ge", "share": 0.3, "nitrogen": 0}, "what": "one periodic stack of amorphous Y₀.₇Ge₀.₃O₁.₆₅ and GaN(0001), with two interfaces", "formula": "Ga120Y28Ge12H18N120O75", "method": "Quenched from the melt with the learned potential PET-MAD, and partly relaxed in r²SCAN with the channel's inner planes held. The barriers use this stack's line-up, HSE06 edges for the channel, and dielectric-dependent PBE0 edges for the vibrating glass. The channel is two mirrored halves, whose backs are capped with hydrogen and face each other across a gap.", "check_against_measurements": {"summary": "Barriers for holes were compared with 18 photoemission values from three groups, mostly of simple oxides on GaN. A change of insulator within one group's values was 0.63 eV off, against 1.03 eV for predicting no change, but among the metal oxides alone it was hardly better than predicting no change. Barriers for electrons failed the same check (1.6 eV off, no better than no change), and oxynitrides, the interface's own dipole and the other properties are unchecked.", "properties": {"barrier for holes": {"bar": "missed, with an error in a change of 0.63 eV, where 0.5 was allowed and predicting no change gives 1.03", "least_change_taken_as_resolved": "0.65 eV"}}, "failed": {"barrier for electrons": "an error in a change of 1.63 eV, against a bar of 0.50 and 1.60 for predicting no change"}}, "known_limit": "Against 12 measured cases on GaN and SiC, ten of this method's conduction edges were within about 0.8 eV, as often high as low. MgO's was about 3 eV too low, and that of an oxide of Al and Ti 1.5 eV too high. So a change in the barrier for electrons between insulators was no better than predicting none.", "caveats": ["By our own rule, a cell is partly crystallised if its cations' strongest Bragg peak is over half a perfect crystal's. Glassy ones have 0.15 to 0.4 of it, and some lie between.", "The hybrid's gaps of these glasses can miss those of real films by about 2 eV either way. Silica's is 9.9 eV against a measured 8.9 (Afanas'ev and Stesmans, 2000), and MgO's barriers on GaN are 2.3 eV for holes and 0.1 for electrons, against a measured 1.2 and 2.8 (Supardan and colleagues, 2019)."], "quench_ps": 13.8, "partly_crystallised": false, "strongest_bragg_peak_of_the_cations": 0.185, "barriers_ev": {"electrons": 1.571, "holes": 1.162}, "r2scan_gap_at_one_k_point_ev": 2.128, "largest_force_left_ev_angstrom": 0.077, "structure_from_learned_potential": {"lattice_angstrom": [[9.567, 5.524, 0.0], [-9.567, 5.524, 0.0], [0.0, 0.0, 46.307]], "sites_fractional": [["Ga", 0.003, 0.5062, 0.6049], ["Ga", 0.1716, 0.8483, 0.6045], ["Ga", 0.9988, 0.0037, 0.6071], ["Ga", 0.1609, 0.3319, 0.6088], ["Ga", 0.3283, 0.663, 0.6099], ["Ga", 0.3131, 0.137, 0.6069], ["Ga", 0.4966, 0.4972, 0.6076], ["Ga", 0.6656, 0.8347, 0.6044], ["Ga", 0.4971, 0.9973, 0.602], ["Ga", 0.6627, 0.3301, 0.6046], ["Ga", 0.8337, 0.6692, 0.6029], ["Ga", 0.8295, 0.1639, 0.6044], ["N", 0.1699, 0.6753, 0.5929], ["N", 0.3376, 0.9986, 0.5875], ["N", 0.1659, 0.1703, 0.5931], ["N", 0.3292, 0.4973, 0.5942], ["N", 0.4941, 0.8259, 0.5927], ["N", 0.4884, 0.3231, 0.5952], ["N", 0.6628, 0.6629, 0.5916], ["N", 0.8316, 0.9997, 0.591], ["N", 0.6664, 0.1669, 0.5903], ["N", 0.8317, 0.4998, 0.5922], ["N", 0.9972, 0.8359, 0.5914], ["N", 0.9979, 0.3348, 0.5928], ["Ga", 0.1687, 0.669, 0.5504], ["Ga", 0.3337, 0.0005, 0.5474], ["Ga", 0.1669, 0.1677, 0.5506], ["Ga", 0.3325, 0.4997, 0.5512], ["Ga", 0.4984, 0.8312, 0.55], ["Ga", 0.4973, 0.3314, 0.5511], ["Ga", 0.6656, 0.6659, 0.5496], ["Ga", 0.8336, 0.9998, 0.5495], ["Ga", 0.6669, 0.1668, 0.5489], ["Ga", 0.8334, 0.4998, 0.5495], ["Ga", 0.0001, 0.8345, 0.5495], ["Ga", 0.0003, 0.3333, 0.5501], ["N", 0.0, 0.5, 0.536], ["N", 0.1667, 0.8333, 0.536], ["N", 0.0, 0.0, 0.536], ["N", 0.1667, 0.3333, 0.536], ["N", 0.3333, 0.6667, 0.536], ["N", 0.3333, 0.1667, 0.536], ["N", 0.5, 0.5, 0.536], ["N", 0.6667, 0.8333, 0.536], ["N", 0.5, 0.0, 0.536], ["N", 0.6667, 0.3333, 0.536], ["N", 0.8333, 0.6667, 0.536], ["N", 0.8333, 0.1667, 0.536], ["Ga", 0.0, 0.5, 0.4937], ["Ga", 0.1667, 0.8333, 0.4937], ["Ga", 0.0, 0.0, 0.4937], ["Ga", 0.1667, 0.3333, 0.4937], ["Ga", 0.3333, 0.6667, 0.4937], ["Ga", 0.3333, 0.1667, 0.4937], ["Ga", 0.5, 0.5, 0.4937], ["Ga", 0.6667, 0.8333, 0.4937], ["Ga", 0.5, 0.0, 0.4937], ["Ga", 0.6667, 0.3333, 0.4937], ["Ga", 0.8333, 0.6667, 0.4937], ["Ga", 0.8333, 0.1667, 0.4937], ["N", 0.1667, 0.6667, 0.4799], ["N", 0.3333, 1.0, 0.4799], ["N", 0.1667, 0.1667, 0.4799], ["N", 0.3333, 0.5, 0.4799], ["N", 0.5, 0.8333, 0.4799], ["N", 0.5, 0.3333, 0.4799], ["N", 0.6667, 0.6667, 0.4799], ["N", 0.8333, 1.0, 0.4799], ["N", 0.6667, 0.1667, 0.4799], ["N", 0.8333, 0.5, 0.4799], ["N", 0.0, 0.8333, 0.4799], ["N", 1.0, 0.3333, 0.4799], ["Ga", 0.1667, 0.6667, 0.4376], ["Ga", 0.3333, 1.0, 0.4376], ["Ga", 0.1667, 0.1667, 0.4376], ["Ga", 0.3333, 0.5, 0.4376], ["Ga", 0.5, 0.8333, 0.4376], ["Ga", 0.5, 0.3333, 0.4376], ["Ga", 0.6667, 0.6667, 0.4376], ["Ga", 0.8333, 1.0, 0.4376], ["Ga", 0.6667, 0.1667, 0.4376], ["Ga", 0.8333, 0.5, 0.4376], ["Ga", 0.0, 0.8333, 0.4376], ["Ga", 1.0, 0.3333, 0.4376], ["N", 0.0, 0.5, 0.4238], ["N", 0.1667, 0.8333, 0.4238], ["N", 0.0, 0.0, 0.4238], ["N", 0.1667, 0.3333, 0.4238], ["N", 0.3333, 0.6667, 0.4238], ["N", 0.3333, 0.1667, 0.4238], ["N", 0.5, 0.5, 0.4238], ["N", 0.6667, 0.8333, 0.4238], ["N", 0.5, 0.0, 0.4238], ["N", 0.6667, 0.3333, 0.4238], ["N", 0.8333, 0.6667, 0.4238], ["N", 0.8333, 0.1667, 0.4238], ["Ga", 0.0, 0.5, 0.3816], ["Ga", 0.1667, 0.8333, 0.3816], ["Ga", 0.0, 0.0, 0.3816], ["Ga", 0.1667, 0.3333, 0.3816], ["Ga", 0.3333, 0.6667, 0.3816], ["Ga", 0.3333, 0.1667, 0.3816], ["Ga", 0.5, 0.5, 0.3816], ["Ga", 0.6667, 0.8333, 0.3816], ["Ga", 0.5, 0.0, 0.3816], ["Ga", 0.6667, 0.3333, 0.3816], ["Ga", 0.8333, 0.6667, 0.3816], ["Ga", 0.8333, 0.1667, 0.3816], ["N", 0.1667, 0.6667, 0.3677], ["N", 0.3333, 1.0, 0.3677], ["N", 0.1667, 0.1667, 0.3677], ["N", 0.3333, 0.5, 0.3677], ["N", 0.5, 0.8333, 0.3677], ["N", 0.5, 0.3333, 0.3677], ["N", 0.6667, 0.6667, 0.3677], ["N", 0.8333, 1.0, 0.3677], ["N", 0.6667, 0.1667, 0.3677], ["N", 0.8333, 0.5, 0.3677], ["N", 0.0, 0.8333, 0.3677], ["N", 1.0, 0.3333, 0.3677], ["H", 0.3333, 1.0, 0.3457], ["H", 0.1667, 0.1667, 0.3457], ["H", 0.3333, 0.5, 0.3457], ["H", 0.5, 0.8333, 0.3457], ["H", 0.6667, 0.6667, 0.3457], ["H", 0.6667, 0.1667, 0.3457], ["H", 0.8333, 0.5, 0.3457], ["H", 0.0, 0.8333, 0.3457], ["H", 1.0, 0.3333, 0.3457], ["Ga", 0.0051, 0.4965, 0.0029], ["Ga", 0.1639, 0.8286, 0.9964], ["Ga", 0.0028, 0.002, 0.0006], ["Ga", 0.1713, 0.3396, 0.9991], ["Ga", 0.3441, 0.6676, 0.9986], ["Ga", 0.3313, 0.1678, 0.9987], ["Ga", 0.5029, 0.4965, 0.0014], ["Ga", 0.6741, 0.8379, 0.0038], ["Ga", 0.5032, 0.0041, 0.9989], ["Ga", 0.6733, 0.3326, 0.9992], ["Ga", 0.8334, 0.6668, 0.0013], ["Ga", 0.8378, 0.1633, 0.0002], ["N", 0.1758, 0.6695, 0.0119], ["N", 0.3291, 0.9966, 0.0112], ["N", 0.1684, 0.1709, 0.0139], ["N", 0.3394, 0.5027, 0.0141], ["N", 0.5029, 0.8371, 0.0133], ["N", 0.5037, 0.3303, 0.0134], ["N", 0.668, 0.6647, 0.0151], ["N", 0.8389, 0.0007, 0.0158], ["N", 0.67, 0.166, 0.0138], ["N", 0.8375, 0.5011, 0.0141], ["N", 0.0038, 0.8327, 0.0132], ["N", 0.0037, 0.3318, 0.0149], ["Ga", 0.1688, 0.6683, 0.0554], ["Ga", 0.3322, 0.9994, 0.0548], ["Ga", 0.1671, 0.1677, 0.0557], ["Ga", 0.3336, 0.5001, 0.0561], ["Ga", 0.4996, 0.834, 0.0559], ["Ga", 0.5005, 0.3324, 0.0557], ["Ga", 0.6669, 0.6658, 0.0568], ["Ga", 0.8349, 0.001, 0.057], ["Ga", 0.6673, 0.1667, 0.0557], ["Ga", 0.8331, 0.4997, 0.0562], ["Ga", 0.0012, 0.8336, 0.0557], ["Ga", 0.0006, 0.3324, 0.0564], ["N", 0.0, 0.5, 0.0699], ["N", 0.1667, 0.8333, 0.0699], ["N", 0.0, 0.0, 0.0699], ["N", 0.1667, 0.3333, 0.0699], ["N", 0.3333, 0.6667, 0.0699], ["N", 0.3333, 0.1667, 0.0699], ["N", 0.5, 0.5, 0.0699], ["N", 0.6667, 0.8333, 0.0699], ["N", 0.5, 0.0, 0.0699], ["N", 0.6667, 0.3333, 0.0699], ["N", 0.8333, 0.6667, 0.0699], ["N", 0.8333, 0.1667, 0.0699], ["Ga", 0.0, 0.5, 0.1122], ["Ga", 0.1667, 0.8333, 0.1122], ["Ga", 0.0, 0.0, 0.1122], ["Ga", 0.1667, 0.3333, 0.1122], ["Ga", 0.3333, 0.6667, 0.1122], ["Ga", 0.3333, 0.1667, 0.1122], ["Ga", 0.5, 0.5, 0.1122], ["Ga", 0.6667, 0.8333, 0.1122], ["Ga", 0.5, 0.0, 0.1122], ["Ga", 0.6667, 0.3333, 0.1122], ["Ga", 0.8333, 0.6667, 0.1122], ["Ga", 0.8333, 0.1667, 0.1122], ["N", 0.1667, 0.6667, 0.126], ["N", 0.3333, 1.0, 0.126], ["N", 0.1667, 0.1667, 0.126], ["N", 0.3333, 0.5, 0.126], ["N", 0.5, 0.8333, 0.126], ["N", 0.5, 0.3333, 0.126], ["N", 0.6667, 0.6667, 0.126], ["N", 0.8333, 1.0, 0.126], ["N", 0.6667, 0.1667, 0.126], ["N", 0.8333, 0.5, 0.126], ["N", 0.0, 0.8333, 0.126], ["N", 1.0, 0.3333, 0.126], ["Ga", 0.1667, 0.6667, 0.1683], ["Ga", 0.3333, 1.0, 0.1683], ["Ga", 0.1667, 0.1667, 0.1683], ["Ga", 0.3333, 0.5, 0.1683], ["Ga", 0.5, 0.8333, 0.1683], ["Ga", 0.5, 0.3333, 0.1683], ["Ga", 0.6667, 0.6667, 0.1683], ["Ga", 0.8333, 1.0, 0.1683], ["Ga", 0.6667, 0.1667, 0.1683], ["Ga", 0.8333, 0.5, 0.1683], ["Ga", 0.0, 0.8333, 0.1683], ["Ga", 1.0, 0.3333, 0.1683], ["N", 0.0, 0.5, 0.1821], ["N", 0.1667, 0.8333, 0.1821], ["N", 0.0, 0.0, 0.1821], ["N", 0.1667, 0.3333, 0.1821], ["N", 0.3333, 0.6667, 0.1821], ["N", 0.3333, 0.1667, 0.1821], ["N", 0.5, 0.5, 0.1821], ["N", 0.6667, 0.8333, 0.1821], ["N", 0.5, 0.0, 0.1821], ["N", 0.6667, 0.3333, 0.1821], ["N", 0.8333, 0.6667, 0.1821], ["N", 0.8333, 0.1667, 0.1821], ["Ga", 0.0, 0.5, 0.2243], ["Ga", 0.1667, 0.8333, 0.2243], ["Ga", 0.0, 0.0, 0.2243], ["Ga", 0.1667, 0.3333, 0.2243], ["Ga", 0.3333, 0.6667, 0.2243], ["Ga", 0.3333, 0.1667, 0.2243], ["Ga", 0.5, 0.5, 0.2243], ["Ga", 0.6667, 0.8333, 0.2243], ["Ga", 0.5, 0.0, 0.2243], ["Ga", 0.6667, 0.3333, 0.2243], ["Ga", 0.8333, 0.6667, 0.2243], ["Ga", 0.8333, 0.1667, 0.2243], ["N", 0.1667, 0.6667, 0.2382], ["N", 0.3333, 1.0, 0.2382], ["N", 0.1667, 0.1667, 0.2382], ["N", 0.3333, 0.5, 0.2382], ["N", 0.5, 0.8333, 0.2382], ["N", 0.5, 0.3333, 0.2382], ["N", 0.6667, 0.6667, 0.2382], ["N", 0.8333, 1.0, 0.2382], ["N", 0.6667, 0.1667, 0.2382], ["N", 0.8333, 0.5, 0.2382], ["N", 0.0, 0.8333, 0.2382], ["N", 1.0, 0.3333, 0.2382], ["H", 0.3333, 1.0, 0.2602], ["H", 0.1667, 0.1667, 0.2602], ["H", 0.3333, 0.5, 0.2602], ["H", 0.5, 0.8333, 0.2602], ["H", 0.6667, 0.6667, 0.2602], ["H", 0.6667, 0.1667, 0.2602], ["H", 0.8333, 0.5, 0.2602], ["H", 0.0, 0.8333, 0.2602], ["H", 1.0, 0.3333, 0.2602], ["O", 0.7044, 0.4095, 0.7078], ["O", 0.6017, 0.4645, 0.8939], ["Ge", 0.4873, 0.0181, 0.9234], ["O", 0.0094, 0.0016, 0.9613], ["O", 0.9874, 0.8993, 0.8131], ["Ge", 0.6338, 0.173, 0.8663], ["O", 0.1872, 0.3752, 0.9601], ["Y", 0.8179, 0.5434, 0.8749], ["O", 0.2584, 0.5233, 0.7751], ["O", 0.5048, 0.0375, 0.96], ["O", 0.6997, 0.5101, 0.7767], ["O", 0.9396, 0.6855, 0.7034], ["O", 0.5093, 0.2107, 0.8541], ["O", 0.6836, 0.3214, 0.6445], ["Ge", 0.6866, 0.6892, 0.6569], ["O", 0.8431, 0.6675, 0.9602], ["O", 0.03, 0.5446, 0.6445], ["O", 0.9258, 0.9649, 0.6986], ["O", 0.2083, 0.5212, 0.7012], ["O", 0.4033, 0.4051, 0.7884], ["Y", 0.7521, 0.259, 0.7249], ["O", 0.1013, 0.0251, 0.9016], ["Y", 0.1412, 0.1868, 0.9356], ["O", 0.7, 0.8063, 0.8399], ["O", 0.1661, 0.4447, 0.8562], ["O", 0.0893, 0.1663, 0.7823], ["Ge", 0.18, 0.6082, 0.8573], ["O", 0.0838, 0.1564, 0.8494], ["Ge", 0.4473, 0.4647, 0.8832], ["Y", 0.2866, 0.1493, 0.867], ["O", 0.3289, 0.3169, 0.9046], ["Y", 0.5106, 0.3238, 0.9353], ["O", 0.6579, 0.2496, 0.7993], ["O", 0.8314, 0.9813, 0.8923], ["O", 0.9449, 0.3704, 0.6873], ["Ge", 0.5677, 0.0853, 0.783], ["O", 0.7486, 0.5395, 0.8305], ["Y", 0.5401, 0.3567, 0.8136], ["O", 0.9146, 0.3737, 0.7592], ["O", 0.6872, 0.8262, 0.9645], ["O", 0.3255, 0.2, 0.9601], ["Y", 0.8421, 0.2962, 0.9345], ["Y", 0.2123, 0.3462, 0.817], ["O", 0.1929, 0.9634, 0.776], ["O", 0.6872, 0.3414, 0.9595], ["Y", 0.612, 0.8382, 0.883], ["Y", 0.8514, 0.5064, 0.6739], ["O", 0.3007, 0.6241, 0.6498], ["Ge", 0.9624, 0.6185, 0.9476], ["Ge", 0.1358, 0.0519, 0.7977], ["O", 0.8377, 0.6833, 0.645], ["O", 0.1774, 0.6587, 0.8932], ["Y", 0.0471, 0.8997, 0.6727], ["Y", 0.2171, 0.5191, 0.9235], ["Y", 0.7679, 0.7142, 0.8001], ["Y", 0.0702, 0.826, 0.74], ["O", 0.3871, 0.6688, 0.9574], ["Y", 0.191, 0.8183, 0.8128], ["Y", 0.8844, 0.4618, 0.8028], ["Y", 0.5422, 0.8449, 0.8164], ["Y", 0.4351, 0.6354, 0.6911], ["Ge", 0.1257, 0.4836, 0.6666], ["O", 0.0336, 0.6076, 0.8406], ["Y", 0.403, 0.9492, 0.7139], ["O", 0.2861, 0.167, 0.8176], ["O", 0.9736, 0.3113, 0.8148], ["O", 0.531, 0.5336, 0.6475], ["O", 0.1228, 0.3348, 0.6494], ["O", 0.3664, 0.063, 0.9094], ["O", 0.9914, 0.0348, 0.6452], ["O", 0.4062, 0.4004, 0.8479], ["O", 0.5202, 0.8311, 0.7104], ["O", 0.0312, 0.3164, 0.9095], ["Ge", 0.6405, 0.1492, 0.6556], ["O", 0.2012, 0.9785, 0.6341], ["O", 0.8455, 0.1208, 0.728], ["O", 0.8317, 0.7888, 0.7534], ["O", 0.9243, 0.7586, 0.8923], ["O", 0.6399, 0.1666, 0.9064], ["O", 0.6433, 0.716, 0.9163], ["O", 0.2094, 0.9597, 0.7042], ["O", 0.5429, 0.1074, 0.7467], ["O", 0.902, 0.5194, 0.9162], ["O", 0.0057, 0.4959, 0.9624], ["O", 0.4635, 0.868, 0.9082], ["Y", 0.9626, 0.2495, 0.8648], ["O", 0.685, 0.015, 0.7845], ["Y", 0.9533, 0.9293, 0.8611], ["Y", 0.7054, 0.5718, 0.7324], ["O", 0.6144, 0.115, 0.6915], ["O", 0.7899, 0.1398, 0.6442], ["O", 0.4803, 0.5491, 0.7331], ["O", 0.1806, 0.9201, 0.8555], ["O", 0.3216, 0.7271, 0.8357], ["Y", 0.7423, 0.8923, 0.7256], ["Ge", 0.4266, 0.5479, 0.7685], ["Ge", 0.5486, 0.6774, 0.9483], ["O", 0.4863, 0.0205, 0.6407], ["O", 0.5592, 0.7016, 0.7852], ["O", 0.6676, 0.826, 0.6442], ["O", 0.8013, 0.3239, 0.8642], ["O", 0.4241, 0.9495, 0.8002], ["O", 0.671, 0.6917, 0.6942], ["Y", 0.9051, 0.1816, 0.7764], ["O", 0.5222, 0.513, 0.9603], ["O", 0.237, 0.7699, 0.7359], ["Y", 0.1266, 0.5556, 0.7453], ["O", 0.4058, 0.5928, 0.8919], ["Y", 0.9447, 0.151, 0.6775], ["Y", 0.865, 0.8628, 0.9295], ["Y", 0.1643, 0.8573, 0.9014], ["O", 0.8556, 0.1579, 0.9618], ["O", 0.1253, 0.7805, 0.9526], ["O", 0.04, 0.656, 0.7794], ["O", 0.6326, 0.0239, 0.8533]]}, "structure_after_r2scan": {"lattice_angstrom": [[9.567, 5.524, 0.0], [-9.567, 5.524, 0.0], [0.0, 0.0, 46.307]], "sites_fractional": [["Ga", 0.0032, 0.5064, 0.6051], ["Ga", 0.1726, 0.8489, 0.6046], ["Ga", 0.999, 0.0042, 0.6075], ["Ga", 0.1619, 0.3326, 0.609], ["Ga", 0.3289, 0.6637, 0.6098], ["Ga", 0.3151, 0.139, 0.6071], ["Ga", 0.4966, 0.4975, 0.6076], ["Ga", 0.6655, 0.8348, 0.605], ["Ga", 0.4978, 0.9981, 0.6025], ["Ga", 0.6641, 0.3311, 0.6052], ["Ga", 0.8341, 0.6694, 0.6032], ["Ga", 0.8299, 0.1643, 0.6051], ["N", 0.1701, 0.6754, 0.593], ["N", 0.3384, 0.9995, 0.5877], ["N", 0.1664, 0.1705, 0.5933], ["N", 0.3295, 0.4978, 0.5942], ["N", 0.4949, 0.827, 0.5928], ["N", 0.4901, 0.3242, 0.5953], ["N", 0.6634, 0.6637, 0.5918], ["N", 0.8314, 0.0, 0.5915], ["N", 0.6673, 0.1678, 0.5907], ["N", 0.8323, 0.5003, 0.5923], ["N", 0.9979, 0.8365, 0.5916], ["N", 0.9984, 0.3349, 0.5931], ["Ga", 0.1688, 0.6692, 0.5504], ["Ga", 0.334, 0.0005, 0.5476], ["Ga", 0.167, 0.1679, 0.5507], ["Ga", 0.3324, 0.4996, 0.5512], ["Ga", 0.4984, 0.8314, 0.5502], ["Ga", 0.4974, 0.3314, 0.5512], ["Ga", 0.6657, 0.6661, 0.5497], ["Ga", 0.8335, 1.0, 0.5498], ["Ga", 0.667, 0.1669, 0.5492], ["Ga", 0.8334, 0.4998, 0.5497], ["Ga", 0.0002, 0.8346, 0.5497], ["Ga", 0.0002, 0.3332, 0.5503], ["N", 0.0, 0.5, 0.536], ["N", 0.1667, 0.8333, 0.536], ["N", 0.0, 0.0, 0.536], ["N", 0.1667, 0.3333, 0.536], ["N", 0.3333, 0.6667, 0.536], ["N", 0.3333, 0.1667, 0.536], ["N", 0.5, 0.5, 0.536], ["N", 0.6667, 0.8333, 0.536], ["N", 0.5, 0.0, 0.536], ["N", 0.6667, 0.3333, 0.536], ["N", 0.8333, 0.6667, 0.536], ["N", 0.8333, 0.1667, 0.536], ["Ga", 0.0, 0.5, 0.4937], ["Ga", 0.1667, 0.8333, 0.4937], ["Ga", 0.0, 0.0, 0.4937], ["Ga", 0.1667, 0.3333, 0.4937], ["Ga", 0.3333, 0.6667, 0.4937], ["Ga", 0.3333, 0.1667, 0.4937], ["Ga", 0.5, 0.5, 0.4937], ["Ga", 0.6667, 0.8333, 0.4937], ["Ga", 0.5, 0.0, 0.4937], ["Ga", 0.6667, 0.3333, 0.4937], ["Ga", 0.8333, 0.6667, 0.4937], ["Ga", 0.8333, 0.1667, 0.4937], ["N", 0.1667, 0.6667, 0.4799], ["N", 0.3333, 1.0, 0.4799], ["N", 0.1667, 0.1667, 0.4799], ["N", 0.3333, 0.5, 0.4799], ["N", 0.5, 0.8333, 0.4799], ["N", 0.5, 0.3333, 0.4799], ["N", 0.6667, 0.6667, 0.4799], ["N", 0.8333, 1.0, 0.4799], ["N", 0.6667, 0.1667, 0.4799], ["N", 0.8333, 0.5, 0.4799], ["N", 0.0, 0.8333, 0.4799], ["N", 1.0, 0.3333, 0.4799], ["Ga", 0.1667, 0.6667, 0.4376], ["Ga", 0.3333, 1.0, 0.4376], ["Ga", 0.1667, 0.1667, 0.4376], ["Ga", 0.3333, 0.5, 0.4376], ["Ga", 0.5, 0.8333, 0.4376], ["Ga", 0.5, 0.3333, 0.4376], ["Ga", 0.6667, 0.6667, 0.4376], ["Ga", 0.8333, 1.0, 0.4376], ["Ga", 0.6667, 0.1667, 0.4376], ["Ga", 0.8333, 0.5, 0.4376], ["Ga", 0.0, 0.8333, 0.4376], ["Ga", 1.0, 0.3333, 0.4376], ["N", 0.0, 0.5, 0.4238], ["N", 0.1667, 0.8333, 0.4238], ["N", 0.0, 0.0, 0.4238], ["N", 0.1667, 0.3333, 0.4238], ["N", 0.3333, 0.6667, 0.4238], ["N", 0.3333, 0.1667, 0.4238], ["N", 0.5, 0.5, 0.4238], ["N", 0.6667, 0.8333, 0.4238], ["N", 0.5, 0.0, 0.4238], ["N", 0.6667, 0.3333, 0.4238], ["N", 0.8333, 0.6667, 0.4238], ["N", 0.8333, 0.1667, 0.4238], ["Ga", 0.0, 0.5, 0.3816], ["Ga", 0.1667, 0.8333, 0.3816], ["Ga", 0.0, 0.0, 0.3816], ["Ga", 0.1667, 0.3333, 0.3816], ["Ga", 0.3333, 0.6667, 0.3816], ["Ga", 0.3333, 0.1667, 0.3816], ["Ga", 0.5, 0.5, 0.3816], ["Ga", 0.6667, 0.8333, 0.3816], ["Ga", 0.5, 0.0, 0.3816], ["Ga", 0.6667, 0.3333, 0.3816], ["Ga", 0.8333, 0.6667, 0.3816], ["Ga", 0.8333, 0.1667, 0.3816], ["N", 0.1667, 0.6667, 0.3677], ["N", 0.3333, 1.0, 0.3677], ["N", 0.1667, 0.1667, 0.3677], ["N", 0.3333, 0.5, 0.3677], ["N", 0.5, 0.8333, 0.3677], ["N", 0.5, 0.3333, 0.3677], ["N", 0.6667, 0.6667, 0.3677], ["N", 0.8333, 1.0, 0.3677], ["N", 0.6667, 0.1667, 0.3677], ["N", 0.8333, 0.5, 0.3677], ["N", 0.0, 0.8333, 0.3677], ["N", 1.0, 0.3333, 0.3677], ["H", 0.3333, 1.0, 0.3457], ["H", 0.1667, 0.1667, 0.3457], ["H", 0.3333, 0.5, 0.3457], ["H", 0.5, 0.8333, 0.3457], ["H", 0.6667, 0.6667, 0.3457], ["H", 0.6667, 0.1667, 0.3457], ["H", 0.8333, 0.5, 0.3457], ["H", 0.0, 0.8333, 0.3457], ["H", 1.0, 0.3333, 0.3457], ["Ga", 0.0034, 0.4953, 0.0038], ["Ga", 0.1642, 0.8292, 0.9971], ["Ga", 0.0006, 0.002, 0.0003], ["Ga", 0.1698, 0.3377, 0.9997], ["Ga", 0.3428, 0.6678, 0.9988], ["Ga", 0.3286, 0.166, 0.9992], ["Ga", 0.502, 0.4996, 0.9997], ["Ga", 0.6689, 0.8347, 0.0006], ["Ga", 0.5005, 0.0057, 0.9988], ["Ga", 0.6747, 0.3352, 0.9997], ["Ga", 0.8318, 0.6682, 0.0015], ["Ga", 0.8333, 0.162, 0.9999], ["N", 0.1737, 0.6682, 0.0125], ["N", 0.3278, 0.9967, 0.0122], ["N", 0.1661, 0.1692, 0.0142], ["N", 0.3384, 0.5022, 0.0142], ["N", 0.5022, 0.839, 0.0128], ["N", 0.5031, 0.3324, 0.0126], ["N", 0.6662, 0.6654, 0.0145], ["N", 0.8336, 0.9973, 0.0147], ["N", 0.6674, 0.1668, 0.014], ["N", 0.8379, 0.5035, 0.0145], ["N", 0.0028, 0.8335, 0.0132], ["N", 0.0003, 0.3291, 0.015], ["Ga", 0.1689, 0.6684, 0.0555], ["Ga", 0.3321, 0.9994, 0.0551], ["Ga", 0.1666, 0.1673, 0.0559], ["Ga", 0.3339, 0.5002, 0.0559], ["Ga", 0.5003, 0.8346, 0.0554], ["Ga", 0.5004, 0.3333, 0.0553], ["Ga", 0.6662, 0.6663, 0.0563], ["Ga", 0.8335, 0.9998, 0.0562], ["Ga", 0.6667, 0.1665, 0.0558], ["Ga", 0.8331, 0.5002, 0.0565], ["Ga", 0.0012, 0.8339, 0.0556], ["Ga", 0.0, 0.3316, 0.0565], ["N", 0.0, 0.5, 0.0699], ["N", 0.1667, 0.8333, 0.0699], ["N", 0.0, 0.0, 0.0699], ["N", 0.1667, 0.3333, 0.0699], ["N", 0.3333, 0.6667, 0.0699], ["N", 0.3333, 0.1667, 0.0699], ["N", 0.5, 0.5, 0.0699], ["N", 0.6667, 0.8333, 0.0699], ["N", 0.5, 0.0, 0.0699], ["N", 0.6667, 0.3333, 0.0699], ["N", 0.8333, 0.6667, 0.0699], ["N", 0.8333, 0.1667, 0.0699], ["Ga", 0.0, 0.5, 0.1122], ["Ga", 0.1667, 0.8333, 0.1122], ["Ga", 0.0, 0.0, 0.1122], ["Ga", 0.1667, 0.3333, 0.1122], ["Ga", 0.3333, 0.6667, 0.1122], ["Ga", 0.3333, 0.1667, 0.1122], ["Ga", 0.5, 0.5, 0.1122], ["Ga", 0.6667, 0.8333, 0.1122], ["Ga", 0.5, 0.0, 0.1122], ["Ga", 0.6667, 0.3333, 0.1122], ["Ga", 0.8333, 0.6667, 0.1122], ["Ga", 0.8333, 0.1667, 0.1122], ["N", 0.1667, 0.6667, 0.126], ["N", 0.3333, 1.0, 0.126], ["N", 0.1667, 0.1667, 0.126], ["N", 0.3333, 0.5, 0.126], ["N", 0.5, 0.8333, 0.126], ["N", 0.5, 0.3333, 0.126], ["N", 0.6667, 0.6667, 0.126], ["N", 0.8333, 1.0, 0.126], ["N", 0.6667, 0.1667, 0.126], ["N", 0.8333, 0.5, 0.126], ["N", 0.0, 0.8333, 0.126], ["N", 1.0, 0.3333, 0.126], ["Ga", 0.1667, 0.6667, 0.1683], ["Ga", 0.3333, 1.0, 0.1683], ["Ga", 0.1667, 0.1667, 0.1683], ["Ga", 0.3333, 0.5, 0.1683], ["Ga", 0.5, 0.8333, 0.1683], ["Ga", 0.5, 0.3333, 0.1683], ["Ga", 0.6667, 0.6667, 0.1683], ["Ga", 0.8333, 1.0, 0.1683], ["Ga", 0.6667, 0.1667, 0.1683], ["Ga", 0.8333, 0.5, 0.1683], ["Ga", 0.0, 0.8333, 0.1683], ["Ga", 1.0, 0.3333, 0.1683], ["N", 0.0, 0.5, 0.1821], ["N", 0.1667, 0.8333, 0.1821], ["N", 0.0, 0.0, 0.1821], ["N", 0.1667, 0.3333, 0.1821], ["N", 0.3333, 0.6667, 0.1821], ["N", 0.3333, 0.1667, 0.1821], ["N", 0.5, 0.5, 0.1821], ["N", 0.6667, 0.8333, 0.1821], ["N", 0.5, 0.0, 0.1821], ["N", 0.6667, 0.3333, 0.1821], ["N", 0.8333, 0.6667, 0.1821], ["N", 0.8333, 0.1667, 0.1821], ["Ga", 0.0, 0.5, 0.2243], ["Ga", 0.1667, 0.8333, 0.2243], ["Ga", 0.0, 0.0, 0.2243], ["Ga", 0.1667, 0.3333, 0.2243], ["Ga", 0.3333, 0.6667, 0.2243], ["Ga", 0.3333, 0.1667, 0.2243], ["Ga", 0.5, 0.5, 0.2243], ["Ga", 0.6667, 0.8333, 0.2243], ["Ga", 0.5, 0.0, 0.2243], ["Ga", 0.6667, 0.3333, 0.2243], ["Ga", 0.8333, 0.6667, 0.2243], ["Ga", 0.8333, 0.1667, 0.2243], ["N", 0.1667, 0.6667, 0.2382], ["N", 0.3333, 1.0, 0.2382], ["N", 0.1667, 0.1667, 0.2382], ["N", 0.3333, 0.5, 0.2382], ["N", 0.5, 0.8333, 0.2382], ["N", 0.5, 0.3333, 0.2382], ["N", 0.6667, 0.6667, 0.2382], ["N", 0.8333, 1.0, 0.2382], ["N", 0.6667, 0.1667, 0.2382], ["N", 0.8333, 0.5, 0.2382], ["N", 0.0, 0.8333, 0.2382], ["N", 1.0, 0.3333, 0.2382], ["H", 0.3333, 1.0, 0.2602], ["H", 0.1667, 0.1667, 0.2602], ["H", 0.3333, 0.5, 0.2602], ["H", 0.5, 0.8333, 0.2602], ["H", 0.6667, 0.6667, 0.2602], ["H", 0.6667, 0.1667, 0.2602], ["H", 0.8333, 0.5, 0.2602], ["H", 0.0, 0.8333, 0.2602], ["H", 1.0, 0.3333, 0.2602], ["O", 0.7182, 0.4216, 0.7101], ["O", 0.6013, 0.4599, 0.8986], ["Ge", 0.4733, 0.0023, 0.9248], ["O", 0.9994, 0.0042, 0.961], ["O", 0.9815, 0.9168, 0.8116], ["Ge", 0.6273, 0.1788, 0.8695], ["O", 0.174, 0.3637, 0.961], ["Y", 0.8045, 0.5399, 0.8768], ["O", 0.2562, 0.5354, 0.7745], ["O", 0.4835, 0.048, 0.9606], ["O", 0.6895, 0.5134, 0.7785], ["O", 0.9639, 0.6979, 0.7014], ["O", 0.5122, 0.2274, 0.8564], ["O", 0.6865, 0.3242, 0.6452], ["Ge", 0.6853, 0.6859, 0.657], ["O", 0.8433, 0.6701, 0.9603], ["O", 0.0295, 0.5435, 0.6446], ["O", 0.9365, 0.9695, 0.7], ["O", 0.212, 0.5339, 0.7012], ["O", 0.4044, 0.4214, 0.7913], ["Y", 0.759, 0.2628, 0.7256], ["O", 0.0929, 0.0129, 0.9017], ["Y", 0.1411, 0.184, 0.9346], ["O", 0.7058, 0.8194, 0.8388], ["O", 0.1717, 0.447, 0.8587], ["O", 0.1023, 0.1825, 0.783], ["Ge", 0.1884, 0.6111, 0.8573], ["O", 0.0908, 0.1617, 0.8507], ["Ge", 0.4423, 0.4515, 0.8883], ["Y", 0.2818, 0.1314, 0.8677], ["O", 0.3322, 0.2854, 0.9043], ["Y", 0.5093, 0.3136, 0.9382], ["O", 0.6577, 0.2605, 0.8021], ["O", 0.84, 0.0042, 0.8909], ["O", 0.95, 0.3735, 0.6883], ["Ge", 0.5729, 0.0985, 0.785], ["O", 0.756, 0.5473, 0.8318], ["Y", 0.5415, 0.3698, 0.8158], ["O", 0.9166, 0.3767, 0.7606], ["O", 0.6675, 0.8072, 0.9616], ["O", 0.3168, 0.1916, 0.9606], ["Y", 0.8328, 0.2938, 0.9332], ["Y", 0.2157, 0.3514, 0.8199], ["O", 0.194, 0.9685, 0.7769], ["O", 0.6984, 0.3537, 0.9601], ["Y", 0.6277, 0.8608, 0.8817], ["Y", 0.8568, 0.5131, 0.6748], ["O", 0.3022, 0.6264, 0.6496], ["Ge", 0.9641, 0.6217, 0.9494], ["Ge", 0.1418, 0.0623, 0.7983], ["O", 0.8358, 0.6806, 0.645], ["O", 0.21, 0.676, 0.8923], ["Y", 0.0576, 0.9043, 0.6733], ["Y", 0.1887, 0.5207, 0.9288], ["Y", 0.7704, 0.7212, 0.8], ["Y", 0.0705, 0.8356, 0.7401], ["O", 0.373, 0.663, 0.9587], ["Y", 0.1938, 0.8172, 0.8117], ["Y", 0.8879, 0.466, 0.8041], ["Y", 0.544, 0.851, 0.8156], ["Y", 0.4377, 0.643, 0.691], ["Ge", 0.1278, 0.4864, 0.6667], ["O", 0.0409, 0.608, 0.841], ["Y", 0.4069, 0.9571, 0.7163], ["O", 0.2922, 0.175, 0.8189], ["O", 0.9725, 0.3137, 0.817], ["O", 0.5289, 0.5315, 0.6476], ["O", 0.1267, 0.3375, 0.6498], ["O", 0.3433, 0.0146, 0.9058], ["O", 0.9926, 0.0353, 0.6456], ["O", 0.418, 0.4288, 0.8511], ["O", 0.5246, 0.8368, 0.7111], ["O", 0.027, 0.3158, 0.911], ["Ge", 0.6425, 0.1517, 0.6563], ["O", 0.2051, 0.9797, 0.6346], ["O", 0.8492, 0.1224, 0.7291], ["O", 0.8304, 0.7862, 0.7529], ["O", 0.904, 0.7563, 0.8904], ["O", 0.6158, 0.1672, 0.9093], ["O", 0.6443, 0.7206, 0.9121], ["O", 0.2181, 0.9709, 0.7053], ["O", 0.5512, 0.1189, 0.7484], ["O", 0.943, 0.5533, 0.9147], ["O", 0.9995, 0.4917, 0.9632], ["O", 0.4982, 0.8685, 0.9153], ["Y", 0.9634, 0.2493, 0.8664], ["O", 0.6919, 0.0308, 0.7869], ["Y", 0.9505, 0.9321, 0.8599], ["Y", 0.6914, 0.5676, 0.7344], ["O", 0.6154, 0.1232, 0.6925], ["O", 0.7926, 0.142, 0.6451], ["O", 0.4736, 0.5494, 0.7335], ["O", 0.1632, 0.9084, 0.8535], ["O", 0.3274, 0.7258, 0.8344], ["Y", 0.7475, 0.895, 0.7253], ["Ge", 0.4228, 0.5561, 0.7691], ["Ge", 0.524, 0.6629, 0.9419], ["O", 0.4898, 0.0216, 0.6413], ["O", 0.5624, 0.7125, 0.7839], ["O", 0.6658, 0.8234, 0.6448], ["O", 0.8002, 0.3226, 0.8711], ["O", 0.4275, 0.9592, 0.8011], ["O", 0.673, 0.6904, 0.6944], ["Y", 0.9129, 0.1883, 0.7776], ["O", 0.516, 0.5095, 0.9589], ["O", 0.241, 0.7815, 0.7387], ["Y", 0.1235, 0.5636, 0.7446], ["O", 0.391, 0.5532, 0.9091], ["Y", 0.9512, 0.1534, 0.6779], ["Y", 0.8552, 0.8617, 0.9293], ["Y", 0.1355, 0.8301, 0.8995], ["O", 0.8266, 0.1518, 0.9614], ["O", 0.1278, 0.7795, 0.9546], ["O", 0.0331, 0.6604, 0.7796], ["O", 0.6194, 0.0295, 0.8551]]}, "definitions": "The barrier for holes is the channel's valence edge less the insulator's, and that for electrons is the insulator's conduction edge less the channel's. By our own rule, the glass's valence edge passes over one filled level for every 20 anions, which in oxides usually puts it 0.2 to 0.7 eV under the highest, and with nitrogen can put it further. Its conduction edge passes over up to as many empty levels that are spread over fewer than ten atoms.", "run_times": ["r²SCAN and HSE06 on the channel's crystal (4 atoms): 11 s on 16 vCPUs (Intel Xeon).", "melt, quench and vibrations of the glass with PET-MAD, 6 runs (106 atoms): 1,936 to 2,156 s each on 4 vCPUs (AMD EPYC).", "r²SCAN relaxation of the glass in the DFT code, 6 runs (106 atoms): 194 to 884 s each on 16 vCPUs (Intel Xeon).", "levels of the glass in the DFT code, once with HSE06 and twice with dielectric-dependent PBE0, 6 runs (106 atoms): 244 to 779 s each on 16 vCPUs (AMD EPYC, Intel Xeon).", "melt and quench of the insulator on the channel with PET-MAD, 10 runs (283 atoms): 677 to 1,886 s each on 16 vCPUs (AMD EPYC, Intel Xeon).", "r²SCAN relaxation of the stack in the DFT code, 10 runs (373 atoms): 319 to 857 s each on 16 vCPUs (AMD EPYC, Intel Xeon)."]}